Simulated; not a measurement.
{"material": "amorphous Nb₀.₈Y₀.₂O₂.₃ on Si", "family": "amorphous insulators on silicon, germanium and other cubic channels", "design": {"channel": "Si", "host": "Nb", "guest": "Y", "share": 0.2, "nitrogen": 0}, "what": "one cell of amorphous Nb₀.₈Y₀.₂O₂.₃", "formula": "Nb24Y6O69", "method": "Quenched from the melt with the learned potential PET-MAD, which also gave the vibrations, and relaxed with its cell in r²SCAN (our DFT code). The gap with vibrations is from one snapshot, so its difference from the gap at rest is noisy. A gap is at Γ. It passes over one filled level for every 20 anions, and up to as many empty ones that are spread over fewer than ten atoms. Our DFT code is version 0.2.0, and VASP is version 6.6.1, in our patched build r10. PET-MAD gives forces in two ways, as the gradient of its energy and by a quicker direct prediction, which needn't agree with it. This cell was quenched with the gradient, and the glasses in the method's own check against measurements with the direct forces. The optical permittivity is from r²SCAN in VASP.", "check_against_measurements": {"summary": "This method failed its check, against internal photoemission from one group on 12 channels and photoemission from seven groups on silicon. Between channels, a change in the insulator's conduction edge over the channel's valence edge was 0.68 eV off (root mean square), where 0.5 was allowed and predicting no change gives 0.70. A change of insulator was 0.69 eV off for electrons, against 0.64, and 0.87 for holes, against 0.92. Without silica, both were about twice as far off as predicting no change. Against internal photoemission, the conduction edges of insulators other than silica lay 0.5 eV too low on silicon, on average, and 0.5 eV too high on germanium. Barriers for holes were 0.7 eV too high on average, and Al₂O₃'s and HfO₂'s on silicon 0.9 to 2.3 eV too high. Nine of the alloy channels weren't compared, SiGe among them. The channel's gap, which the barrier for electrons subtracts, is unchecked, as are the density, the permittivity and the bonds.", "properties": {}}, "caveats": ["By our own rule, a cell is partly crystallised if its cations' strongest Bragg peak is over half a perfect crystal's. Glassy ones have 0.15 to 0.4 of it, and some lie between.", "The hybrid's gaps of these glasses can miss those of real films by about 2 eV either way. Silica's is 9.9 eV against a measured 8.9 (Afanas'ev and Stesmans, 2000)."], "quench_ps": 14.1, "partly_crystallised": false, "density_g_cm3": 4.023, "optical_permittivity_zz": 3.974, "gap_ev": {"r2scan": 3.549, "hse06": 4.57, "dielectric_dependent_pbe0": 5.349, "dielectric_dependent_pbe0_with_vibrations": 5.071}, "cations": {"Nb": {"anions_around": 5.167, "median_bond_angstrom": 1.925}, "Y": {"anions_around": 6.833, "median_bond_angstrom": 2.28}}, "largest_force_left_ev_angstrom": 0.042, "structure_from_learned_potential": {"lattice_angstrom": [[11.736, 0.0, 0.0], [0.0, 11.736, 0.0], [0.0, 0.0, 11.736]], "sites_fractional": [["O", 0.0771, 0.8205, 0.4508], ["Nb", 0.5058, 0.1966, 0.9485], ["Nb", 0.196, 0.0784, 0.6294], ["Nb", 0.9752, 0.4165, 0.2783], ["O", 0.7426, 0.9142, 0.0753], ["O", 0.4353, 0.5914, 0.585], ["O", 0.8566, 0.8359, 0.3494], ["Nb", 0.8181, 0.7497, 0.7711], ["Nb", 0.0688, 0.5966, 0.7744], ["O", 0.0304, 0.1363, 0.3373], ["O", 0.5511, 0.0675, 0.5335], ["O", 0.5119, 0.8302, 0.4763], ["Nb", 0.9862, 0.204, 0.839], ["Y", 0.7566, 0.6438, 0.3425], ["O", 0.9896, 0.5285, 0.9021], ["O", 0.854, 0.2305, 0.9148], ["O", 0.9109, 0.6259, 0.7108], ["O", 0.508, 0.8747, 0.1225], ["Nb", 0.2204, 0.8173, 0.38], ["O", 0.8515, 0.0365, 0.2173], ["Y", 0.9134, 0.6174, 0.0632], ["Nb", 0.5247, 0.4374, 0.2521], ["O", 0.2005, 0.543, 0.8721], ["O", 0.1948, 0.6681, 0.6872], ["O", 0.9078, 0.5595, 0.2593], ["O", 0.4948, 0.047, 0.3127], ["O", 0.2075, 0.1892, 0.5033], ["O", 0.6829, 0.4885, 0.8345], ["O", 0.1406, 0.1728, 0.7313], ["Nb", 0.1204, 0.4438, 0.9896], ["O", 0.9195, 0.2585, 0.7105], ["O", 0.6851, 0.6996, 0.7163], ["Y", 0.6079, 0.535, 0.66], ["O", 0.5678, 0.3423, 0.6867], ["O", 0.8795, 0.292, 0.2602], ["O", 0.7084, 0.1855, 0.3743], ["O", 0.6039, 0.0746, 0.9455], ["Nb", 0.1726, 0.7587, 0.1234], ["O", 0.2597, 0.4357, 0.0575], ["O", 0.0561, 0.4849, 0.6626], ["O", 0.0913, 0.3034, 0.9176], ["O", 0.5073, 0.2814, 0.2784], ["Nb", 0.0984, 0.9097, 0.8633], ["O", 0.1724, 0.8875, 0.002], ["O", 0.7759, 0.4375, 0.6281], ["O", 0.4764, 0.2591, 0.5067], ["Nb", 0.9116, 0.4999, 0.5741], ["O", 0.8714, 0.6199, 0.4896], ["O", 0.8832, 0.8356, 0.6156], ["Nb", 0.6431, 0.4922, 0.9867], ["O", 0.3184, 0.7175, 0.0875], ["O", 0.0589, 0.0051, 0.5728], ["Y", 0.3671, 0.5728, 0.9929], ["O", 0.5959, 0.8516, 0.9069], ["O", 0.0046, 0.0385, 0.8712], ["O", 0.1056, 0.6343, 0.0555], ["O", 0.4329, 0.5227, 0.3469], ["O", 0.2958, 0.9371, 0.4862], ["O", 0.6272, 0.6112, 0.4847], ["Nb", 0.6475, 0.9778, 0.8151], ["O", 0.5514, 0.9412, 0.7023], ["O", 0.9822, 0.8127, 0.1244], ["O", 0.4287, 0.6092, 0.8181], ["O", 0.7642, 0.726, 0.1637], ["O", 0.605, 0.3232, 0.9575], ["Nb", 0.3533, 0.6695, 0.6935], ["Nb", 0.4427, 0.9365, 0.5661], ["Nb", 0.9478, 0.9077, 0.5005], ["O", 0.8146, 0.7116, 0.9233], ["O", 0.6675, 0.4764, 0.2855], ["Nb", 0.5512, 0.1672, 0.3917], ["O", 0.3263, 0.7135, 0.4267], ["O", 0.1533, 0.7068, 0.2731], ["Nb", 0.6244, 0.8023, 0.0561], ["O", 0.8625, 0.0432, 0.4595], ["Nb", 0.8614, 0.1394, 0.3303], ["O", 0.4996, 0.4632, 0.0934], ["Nb", 0.4937, 0.6679, 0.4153], ["O", 0.5708, 0.7028, 0.2882], ["O", 0.3655, 0.0858, 0.6408], ["Nb", 0.1684, 0.2115, 0.3514], ["O", 0.0299, 0.7704, 0.8232], ["O", 0.9577, 0.4124, 0.4447], ["O", 0.1316, 0.3608, 0.3024], ["O", 0.4302, 0.2065, 0.8104], ["O", 0.7909, 0.9197, 0.7946], ["O", 0.7742, 0.4875, 0.0592], ["Y", 0.3813, 0.0117, 0.1763], ["O", 0.1994, 0.949, 0.7532], ["O", 0.5794, 0.6428, 0.0116], ["O", 0.2455, 0.8971, 0.2402], ["Nb", 0.5078, 0.1966, 0.6575], ["Y", 0.7448, 0.3074, 0.7764], ["Nb", 0.8517, 0.8671, 0.1888], ["O", 0.6482, 0.1427, 0.7334], ["O", 0.2698, 0.1435, 0.2612], ["O", 0.4074, 0.1565, 0.0593], ["O", 0.0156, 0.4358, 0.1142], ["O", 0.3848, 0.8208, 0.6732]]}, "structure_after_r2scan": {"lattice_angstrom": [[11.903, -0.075, -0.249], [-0.075, 11.577, 0.089], [-0.249, 0.089, 11.591]], "sites_fractional": [["O", 0.0756, 0.8188, 0.4589], ["Nb", 0.5234, 0.1981, 0.955], ["Nb", 0.2083, 0.0854, 0.6268], ["Nb", 0.9653, 0.4096, 0.2774], ["O", 0.6976, 0.9173, 0.1512], ["O", 0.4417, 0.5875, 0.5759], ["O", 0.8641, 0.8323, 0.3492], ["Nb", 0.819, 0.7527, 0.7576], ["Nb", 0.0732, 0.5986, 0.7745], ["O", 0.0189, 0.1665, 0.3325], ["O", 0.56, 0.0523, 0.5345], ["O", 0.5098, 0.8287, 0.4828], ["Nb", 0.9969, 0.2071, 0.8353], ["Y", 0.7564, 0.6361, 0.3338], ["O", 0.9914, 0.5244, 0.8969], ["O", 0.8727, 0.2238, 0.9172], ["O", 0.9195, 0.6329, 0.7048], ["O", 0.4657, 0.8853, 0.1097], ["Nb", 0.2157, 0.8144, 0.3888], ["O", 0.8765, 0.0356, 0.1938], ["Y", 0.9096, 0.6174, 0.0574], ["Nb", 0.5189, 0.4295, 0.2419], ["O", 0.1995, 0.5465, 0.8844], ["O", 0.2043, 0.6537, 0.6815], ["O", 0.9087, 0.555, 0.2595], ["O", 0.446, 0.0444, 0.3192], ["O", 0.2193, 0.1834, 0.4878], ["O", 0.6782, 0.5037, 0.8316], ["O", 0.1532, 0.1838, 0.7225], ["Nb", 0.1178, 0.4447, 0.0005], ["O", 0.9252, 0.2729, 0.7104], ["O", 0.6858, 0.7033, 0.6993], ["Y", 0.6125, 0.5298, 0.6487], ["O", 0.5769, 0.3385, 0.6918], ["O", 0.852, 0.2943, 0.2509], ["O", 0.6917, 0.139, 0.3329], ["O", 0.6282, 0.0807, 0.9601], ["Nb", 0.1618, 0.7579, 0.1314], ["O", 0.2525, 0.4417, 0.0801], ["O", 0.0566, 0.484, 0.6613], ["O", 0.1021, 0.3025, 0.922], ["O", 0.4992, 0.2762, 0.2841], ["Nb", 0.1182, 0.9152, 0.8649], ["O", 0.1844, 0.9022, 0.0146], ["O", 0.7769, 0.4381, 0.6315], ["O", 0.5032, 0.2519, 0.5059], ["Nb", 0.9119, 0.4927, 0.5737], ["O", 0.8702, 0.6141, 0.4846], ["O", 0.8888, 0.8474, 0.618], ["Nb", 0.6343, 0.5017, 0.9814], ["O", 0.3035, 0.714, 0.0998], ["O", 0.0678, 0.0114, 0.5732], ["Y", 0.3612, 0.5727, 0.0013], ["O", 0.6179, 0.8521, 0.9372], ["O", 0.0178, 0.0373, 0.8574], ["O", 0.0968, 0.6292, 0.063], ["O", 0.4364, 0.5339, 0.3216], ["O", 0.2921, 0.9249, 0.5061], ["O", 0.6243, 0.6117, 0.4687], ["Nb", 0.6516, 0.9738, 0.8354], ["O", 0.534, 0.9608, 0.7298], ["O", 0.9794, 0.8142, 0.1192], ["O", 0.4261, 0.5847, 0.8211], ["O", 0.7723, 0.7196, 0.1558], ["O", 0.6225, 0.3271, 0.9535], ["Nb", 0.3598, 0.6516, 0.6908], ["Nb", 0.442, 0.9305, 0.5805], ["Nb", 0.9558, 0.9158, 0.5016], ["O", 0.8283, 0.7093, 0.9085], ["O", 0.6604, 0.4737, 0.2756], ["Nb", 0.5436, 0.1455, 0.3874], ["O", 0.3318, 0.7124, 0.4172], ["O", 0.1458, 0.7017, 0.2821], ["Nb", 0.592, 0.806, 0.0968], ["O", 0.8707, 0.047, 0.4452], ["Nb", 0.8507, 0.1372, 0.3075], ["O", 0.4938, 0.4449, 0.078], ["Nb", 0.4945, 0.6779, 0.4015], ["O", 0.5703, 0.7277, 0.2714], ["O", 0.3765, 0.0891, 0.6324], ["Nb", 0.1621, 0.2249, 0.3407], ["O", 0.0582, 0.7707, 0.8237], ["O", 0.9432, 0.4008, 0.4451], ["O", 0.1258, 0.3813, 0.3115], ["O", 0.4492, 0.196, 0.8128], ["O", 0.7879, 0.9203, 0.7944], ["O", 0.7644, 0.4951, 0.058], ["Y", 0.343, 0.0222, 0.1598], ["O", 0.2196, 0.9589, 0.7594], ["O", 0.5615, 0.6462, 0.0294], ["O", 0.227, 0.9018, 0.253], ["Nb", 0.5276, 0.1865, 0.6608], ["Y", 0.7536, 0.3128, 0.7871], ["Nb", 0.8512, 0.8633, 0.1926], ["O", 0.6685, 0.1425, 0.7385], ["O", 0.236, 0.1605, 0.2268], ["O", 0.4219, 0.1635, 0.0616], ["O", 0.0044, 0.4246, 0.1127], ["O", 0.3989, 0.8056, 0.6851]]}, "run_times": ["r²SCAN and HSE06 on the channel's crystal in our DFT code (8 atoms): 26 s on 16 vCPUs (Intel Xeon).", "melt and quench of the insulator on the channel with PET-MAD, 10 runs (216 atoms): 656 to 1,357 s each on 16 vCPUs (AMD EPYC, Intel Xeon).", "r²SCAN relaxation of the stack in our DFT code, 10 runs (216 atoms): 137 to 649 s each on 16 vCPUs (AMD EPYC, Intel Xeon).", "melt, quench and vibrations of the glass with PET-MAD, on its energy's gradient, 6 runs (99 atoms): 3,350 to 3,581 s each on 4 vCPUs (AMD EPYC).", "r²SCAN relaxation of the glass in our DFT code, 6 runs (99 atoms): 157 to 786 s each on 16 vCPUs (AMD EPYC, Intel Xeon).", "levels of the glass in our DFT code, once with HSE06 and twice with dielectric-dependent PBE0, 6 runs (99 atoms): 423 to 667 s each on 16 vCPUs (Intel Xeon)."]}